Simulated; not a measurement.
{"formula": "Ag3Fe(AsO4)2", "space_group": "C2/m", "property": "relaxed structure and formation energy", "method": {"name": "r²SCAN+U (U = 2.5 eV on Fe)", "program": "dft", "known_error": "On oxides and halides with a U in our tests, it missed measured formation enthalpies by 0.03 eV per atom and volumes by 1% on average. Its competing phases and elements may have used any of our builds. Put on one zero, their energies agreed within 0.13 meV per atom in nine of ten, but about one magnetic run in fifty ended in another state."}, "notes": ["The hull is built from a list of measured and predicted phases of these elements, in the same method. Most of those were relaxed by a learned potential and then loosely by DFT, which in a few left the potential's cell as it was.", "The energies of the metals with a U, and of O₂, F₂ and Cl₂, each have a shift that is fitted to measured formation enthalpies.", "A label such as Ag1 counts that element's sites, in the structure's order.", "The formation energy is relative to fcc Ag, Fe's fitted energy, black As (not its usual form) and O₂'s fitted energy.", "Our list of phases has no other structure of this formula, so none was compared.", "Its gap is called direct or indirect in the zone of the magnetic cell, which is twice as large as the crystal's primitive cell and folds its bands.", "In our tests on oxides, the gap in r²SCAN with a U missed measured ones by 0.5 eV on average, and was about as often too wide as too narrow.", "r²SCAN+U can choose the wrong magnetic order, or give one to a crystal that really has none."], "caution": "Some of these results are doubtful; see the notes after them.", "values": {"formation_energy_eV_per_atom": -1.129, "energy_above_hull_meV_per_atom": 6, "band_gap_eV": 1.29, "gap_is_direct": false, "least_direct_gap_eV": 1.45, "density_g_per_cm3": 6.08, "volume_Å3_per_atom": 12.82, "magnetic_order": "antiferromagnetic", "kind_of_order_is_decided_in_this_method": true, "net_moment_μB_per_formula_unit": 0.0, "dimensions_of_bonding": 3, "is_polar": false, "nearest_neighbours_Å": {"As–O": 1.68, "Fe–O": 2.02, "Ag–O": 2.21}, "neighbours": {"Ag1": "6 O (2 at 2.21 and 4 at 2.70 Å, the nearest two 180° apart)", "Ag2": "8 O (4 at 2.26 to 2.56 and 4 at 2.93 to 3.01 Å) [2 more O at 3.53 Å]", "Fe": "6 O (2 at 2.02 and 4 at 2.03 Å) [FeO₆ octahedron, angles 86 to 94°]", "As": "4 O (2 at 1.68 and 2 at 1.71 Å) [AsO₄ tetrahedron, angles 104 to 113°]", "O1": "1 As at 1.68 Å, 1 Fe at 2.02 Å (As–O–Fe 136°) and 1 Ag at 2.56 Å", "O2": "1 As at 1.68 Å and 4 Ag (1 at 2.21, 1 at 2.26 and 2 at 2.93 Å)", "O3": "1 As at 1.71 Å, 1 Fe at 2.03 Å (As–O–Fe 130°) and 3 Ag (1 at 2.52, 1 at 2.70 and 1 at 3.01 Å)"}, "shortest_distances_of_other_pairs_Å": {"Ag–As": 3.11, "Ag–Ag": 3.27, "Ag–Fe": 3.57}, "lowest_mixture_of_other_formulas": [{"formula": "Ag3AsO4", "space_group": "C2/c", "share_of_atoms": 0.571, "formation_energy_eV_per_atom": -0.831, "structure_is_by_analogy": true}, {"formula": "FeAsO4", "space_group": "Pbcn", "share_of_atoms": 0.429, "formation_energy_eV_per_atom": -1.542, "structure_is_from": "our own calculations"}], "energy_above_that_mixture_meV_per_atom": 6}, "structure": {"cell": {"a": 8.837, "b": 5.576, "c": 7.3, "beta": 93.97}, "sites": [["Ag", "2a", 0, 0, 0], ["Ag", "4i", 0.3271, 0, 0.8154], ["Fe", "2c", 0, 0, 0.5], ["As", "4i", 0.3421, 0, 0.3039], ["O", "4i", 0.227, 0, 0.478], ["O", "4i", 0.2414, 0, 0.0998], ["O", "8j", 0.0386, 0.2581, 0.6934]], "relaxed_in": "r²SCAN+U (U = 2.5 eV on Fe)", "before_relaxation": {"source": "a calculated one, made by putting other elements into a structure from the Materials Project or the Crystallography Open Database and relaxing it with the learned potential PET-OMat", "space_group": "C2/m", "cell": {"a": 8.936, "b": 5.664, "c": 7.458, "beta": 94.25}, "sites": [["Ag", "2a", 0, 0, 0], ["Ag", "4i", 0.3348, 0, 0.8204], ["Fe", "2c", 0, 0, 0.5], ["As", "4i", 0.3399, 0, 0.3033], ["O", "4i", 0.2239, 0, 0.4759], ["O", "4i", 0.2405, 0, 0.0964], ["O", "8j", 0.0391, 0.2576, 0.6931]]}}, "notes_on_the_results": {"notes": ["A learned potential took the relaxation's first steps, and DFT finished it. Its relaxation looked for no distortion of lower symmetry, except any that an order of spins or orbitals brings. A separate calculation of its harmonic phonons, in the same method, gave an imaginary mode. That may mean that the crystal would distort at 0 K, but in a metal or a magnet it can also be only an error of that calculation. These values are for the structure as given.", "Through its 6 O, Ag1 shares faces with 2 Ag, edges with 4 Ag and 2 Fe, and corners with 6 As. Through its 8 O, Ag2 shares faces with 1 Ag and 1 Fe, edges with 4 Ag and 3 As, and corners with 6 Ag, 2 Fe and 2 As. Through its 6 O, Fe shares faces with 2 Ag, edges with 2 Ag, and corners with 4 Ag and 6 As. Through its 4 O, As shares edges with 3 Ag, and corners with 5 Ag and 3 Fe.", "The FeAsO₄ in the mixture lies 3 meV per atom below a measured form, which is in space group P2_1/c (COD 1544550).", "Occupations of the d shells' natural orbitals, out of 1 for each spin, with U = 2.5 eV on Fe: Fe, majority 1.00 × 3, 0.99 × 2 and minority 0.24, 0.23, 0.10, 0.09, 0.06."]}, "run_times": {"relaxation_and_ground_state": ["The learned potential PET-OMat, first guess at the structure, which DFT may not use (14 atoms): 7 s on 4 vCPUs (AMD EPYC).", "r²SCAN+U single point, 9 runs: from 8 s (14 atoms, 48 k-points, light settings) to 23 s (28 atoms, 24 k-points, spin-polarised, light settings) on 4 vCPUs (AMD EPYC), summing to 2.3 min.", "r²SCAN+U single point, 5 runs (spin-polarised): from 10 s (28 atoms, 32 k-points, light settings) to 82 s (28 atoms, 128 k-points) on 16 vCPUs, summing to 2.2 min.", "r²SCAN+U relaxation (14 atoms, 48 k-points, spin-polarised, 7 steps): 15 s on 16 vCPUs (AMD EPYC).", "r²SCAN+U single point with band energies, 3 runs (28 atoms, 128 k-points, spin-polarised): from 31 s (bands at 15 k-points) to 57 s (bands at 105 k-points) on 16 vCPUs (AMD EPYC), summing to 2.1 min.", "Together these used 83 vCPU-minutes."]}}